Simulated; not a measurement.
{"formula": "Ba3BiO6", "space_group": "P2_1/c", "property": "relaxed structure and formation energy", "method": {"name": "r²SCAN", "program": "dft", "known_error": "On oxides and halides in our tests, it missed measured formation enthalpies by 0.07 eV per atom and volumes by 1% on average. Its competing phases and elements may have used any of our builds. Put on one zero, their energies agreed within 0.13 meV per atom in nine of ten, but about one magnetic run in fifty ended in another state."}, "notes": ["A learned potential took the relaxation's first steps, and DFT finished it. No distortion of lower symmetry was looked for, except any that an order of spins or orbitals brings, so the crystal may be unstable against one.", "The values with spin–orbit coupling rest on a further run, with no atom moved and the spins started along c. All the others leave it out. In our tests on four compounds of Pb, formation energies lay 0.12 eV per atom below measured enthalpies on average without the coupling, and 0.03 below with it.", "The hull is built from a list of measured and predicted phases of these elements, in the same method. Most of those were relaxed by a learned potential and then loosely by DFT, which in a few left the potential's cell as it was.", "Without spin–orbit coupling, which lowers free atoms of Tl, Pb, Bi and Po, the cohesive energy is too high.", "The states at the Fermi level are averaged over about 0.1 eV.", "A label such as Ba1 counts that element's sites, in the structure's order.", "The formation energy is relative to bcc Ba, rhombohedral Bi and O₂ molecules.", "Our list of phases has no other structure of this formula, so none was compared.", "r²SCAN can give a metal moments that are too large, or that the real one lacks, and can choose the wrong order."], "caution": "Some of these results are doubtful; see the notes after them.", "structure": {"cell": {"a": 6.299, "b": 6.513, "c": 10.95, "beta": 125.03}, "sites": [["Ba", "2a", 0, 0, 0], ["Ba", "4e", 0.2613, 0.044, 0.7459], ["Bi", "2d", 0.5, 0, 0.5], ["O", "4e", 0.1753, 0.053, 0.2792], ["O", "4e", 0.2745, 0.6803, 0.0434], ["O", "4e", 0.3908, 0.2374, 0.0664]], "relaxed_in": "r²SCAN", "before_relaxation": {"source": "a calculated one from the Alexandria database", "space_group": "P2_1/c", "cell": {"a": 6.391, "b": 6.597, "c": 11.129, "beta": 124.98}, "sites": [["Ba", "2a", 0, 0, 0], ["Ba", "4e", 0.2622, 0.0447, 0.7462], ["Bi", "2d", 0.5, 0, 0.5], ["O", "4e", 0.1719, 0.0535, 0.2791], ["O", "4e", 0.278, 0.6827, 0.0467], ["O", "4e", 0.3917, 0.2371, 0.0686]]}}, "values": {"formation_energy_eV_per_atom": -2.133, "energy_above_hull_meV_per_atom": 70, "cohesive_energy_eV_per_atom": 4.68, "band_gap_eV": 0.0, "states_at_fermi_level_per_eV_per_atom": 0.39, "unenhanced_sommerfeld_coefficient_mJ_per_K2_per_mol_of_atoms": 0.92, "density_g_per_cm3": 6.47, "volume_Å3_per_atom": 18.39, "magnetic_order": "ferromagnetic", "kind_of_order_is_decided_in_this_method": false, "net_moment_μB_per_formula_unit": 1.0, "formation_energy_with_spin_orbit_eV_per_atom": -2.088, "band_gap_with_spin_orbit_eV": 0.0, "states_at_fermi_level_with_spin_orbit_per_eV_per_atom": 0.4, "dimensions_of_bonding": 3, "is_polar": false, "nearest_neighbours_Å": {"Bi–O": 2.1, "Ba–O": 2.57}, "neighbours": {"Ba1": "6 O (2 at 2.57, 2 at 2.61 and 2 at 2.63 Å) [BaO₆ octahedron, angles 84 to 96°]", "Ba2": "8 O at 2.68 to 3.36 Å [1 more O at 3.77 Å]", "Bi": "6 O (2 at 2.10, 2 at 2.11 and 2 at 2.12 Å) [BiO₆ octahedron]", "O1": "1 Bi at 2.11 Å and 3 Ba (1 at 2.61, 1 at 2.68 and 1 at 2.75 Å)", "O2": "1 Bi at 2.10 Å and 4 Ba (2 at 2.57 to 2.70 and 2 at 3.06 to 3.15 Å)", "O3": "1 Bi at 2.12 Å and 4 Ba (3 at 2.63 to 2.90 and 1 at 3.36 Å)"}, "shortest_distances_of_other_pairs_Å": {"Ba–Ba": 3.7, "Ba–Bi": 3.74}, "lowest_mixture_of_other_formulas": [{"formula": "Ba4Bi2O9", "space_group": "P-1", "share_of_atoms": 0.75, "formation_energy_eV_per_atom": -2.152, "structure_is_by_analogy": true}, {"formula": "BaO2", "space_group": "I4/mmm", "share_of_atoms": 0.15, "formation_energy_eV_per_atom": -2.087, "structure_is_from": "the Materials Project"}, {"formula": "BaO", "space_group": "Fm-3m", "share_of_atoms": 0.1, "formation_energy_eV_per_atom": -2.759, "structure_is_from": "the Materials Project"}], "energy_above_that_mixture_meV_per_atom": 70}, "notes_on_the_results": {"notes": ["Through its 6 O, Ba1 shares faces with 2 Ba, edges with 4 Ba, and corners with 2 Ba (Ba–O–Ba 105°) and 6 Bi. Through its 8 O, Ba2 shares faces with 1 Ba and 1 Bi, edges with 6 Ba and 2 Bi, and corners with 7 Ba and 1 Bi. Through its 6 O, Bi shares faces with 2 Ba, edges with 4 Ba, and corners with 8 Ba.", "The relaxed crystal is itself among the listed phases, one from Alexandria.", "The magnetic order is undecided, since the lowest states are too close to rank with confidence.", "The crystal's carriers and moments are those of holes in its anions' p bands. A functional without exact exchange spreads such holes too far, and so can a hybrid on the same symmetric structure. A real crystal would probably trap them, on single anions or in bonds between two, and not be a magnetic metal."]}, "run_times": {"relaxation_and_ground_state": ["The learned potential PET-MAD, first guess at the structure, which DFT may not use (20 atoms): 18 s on 4 vCPUs (AMD EPYC).", "r²SCAN single point, 2 runs (20 atoms): 13 s (60 k-points, light settings) and 15 s (24 k-points, spin-polarised) on 4 vCPUs (AMD EPYC).", "r²SCAN single point, 56 runs (spin-polarised): from 9 s (20 atoms, 64 k-points, light settings) to 52 s (20 atoms, 240 k-points) on 16 vCPUs, summing to 20 min.", "r²SCAN relaxation, 2 runs (20 atoms, spin-polarised): 25 s (96 k-points, 5 steps) and 72 s (240 k-points, 4 steps) on 16 vCPUs (AMD EPYC).", "r²SCAN single point with band energies, 2 runs (20 atoms, 240 k-points, spin-polarised): 36 s (bands at 21 k-points) and 58 s (bands at 192 k-points) on 16 vCPUs (AMD EPYC).", "r²SCAN single point with density of states (20 atoms, 60 k-points, 480-point k-mesh for the density of states, spin-polarised): 31 s on 16 vCPUs (AMD EPYC).", "r²SCAN+SOC single point with density of states (20 atoms, 60 k-points, 480-point k-mesh for the density of states): 7.7 min on 16 vCPUs (AMD EPYC).", "Together these used 8.3 vCPU-hours."]}}